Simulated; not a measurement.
{"formula": "Ti5Pd4P4", "space_group": "I4/m", "property": "electric field gradients and quadrupole couplings", "method": {"name": "r²SCAN", "program": "dft", "known_error": "In our tests on 74 crystals, 83 quadrupole couplings of various elements lay typically 10% from the measured ones, and within 25% four times in five, though small ones can be far off."}, "notes": ["The gradients are for atoms at rest. Vzz is the tensor's principal value of largest size. A coupling is the size of eQVzz/h, for the isotope's tabulated quadrupole moment Q (Stone, IAEA, INDC(NDS)-0833, 2021). A site's number counts its element's sites in the structure's order."], "caution": "Some of these results are doubtful; see the notes after them.", "values": {"sites": {"Ti1": {"Vzz_1e21_V_per_m2": 0.32, "asymmetry": 0.0, "Vzz_axis": "along c", "isotope": "49Ti", "quadrupole_coupling_size_MHz": 1.91, "highest_NQR_line_MHz": 0.41}, "Ti2": {"Vzz_1e21_V_per_m2": 0.78, "asymmetry": 0.48, "Vzz_axis": "at right angles to c", "isotope": "49Ti", "quadrupole_coupling_size_MHz": 4.66, "highest_NQR_line_MHz": 0.975}, "Pd": {"Vzz_1e21_V_per_m2": null}, "P": {"Vzz_1e21_V_per_m2": 0.87, "asymmetry": 0.04}}}, "structure": {"cell": {"a": 10.224, "c": 3.6}, "sites": [["Ti", "2a", 0, 0, 0], ["Ti", "8h", 0.3054, 0.3822, 0], ["Pd", "8h", 0.1171, 0.5956, 0], ["P", "8h", 0.0632, 0.2342, 0]], "relaxed_in": "r²SCAN", "starting_structure": "a calculated one, made by putting other elements into a structure from the Materials Project or the Crystallography Open Database and relaxing it with the learned potential PET-OMat"}, "ground_state": {"method": "r²SCAN", "program": "dft", "energy_above_hull_meV_per_atom": 16, "magnetic_order": "none"}, "notes_on_the_results": {"notes": ["In 10²¹ V/m², Vzz comes out as +2.04 (asymmetry 0.86) at Pd. That isn't given as a value, since it's what is left of large parts that cancel, on which our codes have disagreed.", "At P, a coarser mesh of k-points may change the gradient by up to a quarter, or by 0.04 × 10²¹ V/m² where it is small.", "Where the asymmetry is near 1, Vzz's sign and axis say little."]}, "run_times": {"this_property": ["r²SCAN single point with electric field gradients, 2 runs (13 atoms): 10 s (648 k-points) and 13 s (1,029 k-points) on 16 vCPUs (AMD EPYC)."]}}